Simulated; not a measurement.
{"formula": "Na3SbO4", "space_group": "P2/c", "property": "surface energy and band edges", "of": {"face": "(0 1 1)", "termination": "O, with 2 Na at 0.14 Å beneath it as cut"}, "method": {"name": "r²SCAN on a slab, with HSE06 for the band edges that are marked so", "program": "dft", "known_error": "In our tests on ten faces, ionisation energies were on average 0.4 eV off in HSE06 and 0.8 in r²SCAN, and up to 1.1 and 1.7 too low (MgO), and seven faces' affinities 0.3 and 0.4 eV off on average, and up to 0.9 and 1.2; the surface energy is untested."}, "notes": ["The cut breaks 20.8 Na–O (2.28 to 2.55 Å) and 4.2 Sb–O (2.08 Å) bonds per nm², for the two new faces together.", "The slab is bare and stoichiometric. A learned potential (PET-OMat) chose its cut and starting positions, from which r²SCAN relaxed it, with its middle held. A reconstruction may have been missed.", "The values leave out spin–orbit coupling.", "The remaining notes are on the crystal's structure and ground state.", "The gap in r²SCAN is typically 20 to 30% too narrow, by our tests."], "structure": {"cell": {"a": 5.772, "b": 6.566, "c": 5.427, "beta": 109.46}, "sites": [["Na", "2e", 0, 0.1018, 0.25], ["Na", "2e", 0, 0.6249, 0.25], ["Na", "2f", 0.5, 0.8851, 0.25], ["Sb", "2f", 0.5, 0.3684, 0.25], ["O", "4g", 0.2723, 0.1667, 0.0409], ["O", "4g", 0.3036, 0.4032, 0.5009]], "relaxed_in": "r²SCAN", "starting_structure": "a measured one from the Crystallography Open Database", "slab": {"atoms": 80, "thickness_A": 20.2, "surface_cell": {"a": 5.77, "b": 8.52, "gamma": 77.7}}}, "values": {"surface_energy_J_per_m2": 0.72, "ionisation_energy_eV": 5.19, "electron_affinity_eV": 2.12, "ionisation_energy_hse06_eV": 6.02, "electron_affinity_hse06_eV": 1.87, "gap_at_face_eV": 3.07, "tensile_surface_stress_averaged_over_directions_N_per_m": 0.3, "outer_atoms_move_out_from_slab_middle_A": {"O": -0.1}}, "ground_state": {"method": "r²SCAN", "program": "dft", "energy_above_hull_meV_per_atom": 0, "magnetic_order": "none"}, "run_times": {"this_property": ["The learned potential PET-OMat, first guess at the structure, which DFT may not use (16 atoms): 12 s on 4 vCPUs (Intel Xeon).", "The learned potential PET-OMat, screening and relaxations of candidate slabs, 3 runs (at most 128 atoms): from 1.7 min (1 face) to 13 min (14 faces) on 16 vCPUs (AMD EPYC), summing to 17 min.", "r²SCAN relaxation in a fixed cell, 3 runs (cell with vacuum): from 14 s (32 atoms, 9 k-points, 4 steps) to 56 s (48 atoms, 6 k-points, 5 steps) on 4 vCPUs (Intel Xeon 6975P-C), summing to 1.8 min.", "r²SCAN relaxation in a fixed cell, 3 runs (cell with vacuum): from 12 s (48 atoms, 9 k-points, 2 steps) to 38 s (80 atoms, 9 k-points, 4 steps) on 16 vCPUs (AMD EPYC), summing to 82 s.", "r²SCAN single point, 8 runs: from 10 s (16 atoms, 4×4×4 k-mesh) to 2.3 min (48 atoms, 16 k-points, cell with vacuum) on 4 vCPUs, summing to 4.7 min.", "r²SCAN single point, 4 runs (cell with vacuum): from 12 s (48 atoms, 6 k-points) to 53 s (80 atoms, 16 k-points) on 16 vCPUs (AMD EPYC), summing to 1.9 min.", "r²SCAN single point with band energies, 3 runs (cell with vacuum): from 36 s (48 atoms, 16 k-points, bands at 38 k-points) to 65 s (80 atoms, 12 k-points, bands at 29 k-points) on 16 vCPUs (AMD EPYC), summing to 2.8 min.", "r²SCAN single point with band energies, 2 runs (16 atoms, bands at 1 k-point): 7 s (36 k-points) and 7 s (40 k-points) on 4 vCPUs (AMD EPYC).", "HSE06 single point, 4 runs: from 11 s (16 atoms, 36 k-points) to 67 s (48 atoms, 6 k-points, cell with vacuum) on 16 vCPUs (AMD EPYC), summing to 2.4 min.", "Together these used 7.1 vCPU-hours.", "These runs were for 3 cuts of its faces together."]}}